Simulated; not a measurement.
{"formula": "Sr4Ti3Nb2O15", "space_group": "R-3m", "property": "band gap under pressure", "method": {"name": "r²SCAN, from cells of slightly less and more volume with the shape and atoms relaxed, at 0 K", "program": "dft", "known_error": "In our tests of r²SCAN on nine mostly stiff crystals without moments, the gap's dE/d ln V was on average 1.0 eV from the measured one and its dE/dP 7 meV per GPa, though a soft crystal's error per GPa can be many times that."}, "notes": ["The remaining notes are on the crystal's structure and ground state.", "The gap in r²SCAN is typically 20 to 30% too narrow, by our tests."], "structure": {"cell": {"a": 5.551, "c": 34.091}, "sites": [["Sr", "6c", 0, 0, 0.0988], ["Sr", "6c", 0, 0, 0.3013], ["Ti", "3a", 0, 0, 0], ["Ti", "6c", 0, 0, 0.4], ["Nb", "6c", 0, 0, 0.2001], ["O", "9d", 0.5, 0, 0.5], ["O", "18h", 0.1634, 0.8366, 0.2357], ["O", "18h", 0.1666, 0.8334, 0.0331]], "relaxed_in": "r²SCAN", "starting_structure": "a calculated one from the Materials Project"}, "values": {"gap_slope_with_pressure_meV_per_GPa": 11.4, "gap_slope_with_log_volume_eV": -2.2, "least_direct_gap_slope_with_log_volume_eV": -2.25, "hydrostatic_bulk_modulus_GPa": 194}, "ground_state": {"method": "r²SCAN", "program": "dft", "energy_above_hull_meV_per_atom": 31, "band_gap_eV": 2.13, "magnetic_order": "none"}, "notes_on_the_results": {"notes": ["With 2% less and more volume (steps of 0.02 in ln V), and the shape and atoms relaxed, the pressure changes by +4.04 and −3.70 GPa, which is a bulk modulus of 194 GPa. Each 1% of volume changes a by 0.34% and c by 0.32%.", "The r²SCAN gap changes by +44 meV when squeezed and by −44 meV when stretched, so dE/d ln V is −2.20 eV and dE/dP is 11.4 meV per GPa.", "The least direct gap changes by +45 meV when squeezed and by −45 meV when stretched, so its dE/d ln V is −2.25 eV and its dE/dP is 11.6 meV per GPa."]}, "run_times": {"this_property": ["r²SCAN relaxation in a fixed cell (24 atoms, 196 k-points, 5 steps): 4 s on one H100 GPU.", "r²SCAN relaxation in a fixed cell, 2 runs (24 atoms, 196 k-points, 5 steps): 87 s to 2.0 min each on 4 vCPUs (Intel Xeon).", "r²SCAN relaxation in a fixed cell, 2 runs (24 atoms, 196 k-points): 11 s (2 steps) and 15 s (3 steps) on 16 vCPUs (AMD EPYC).", "r²SCAN single point with band energies, 3 runs (24 atoms, 32 k-points): from 14 s (bands at 30 k-points) to 18 s (bands at 20 k-points) on 4 vCPUs (Intel Xeon 6975P-C), summing to 49 s.", "Together these used 24 vCPU-minutes and 4 s of an H100."]}}